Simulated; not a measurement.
{"step": "CHCF* → CCF* + H*", "face": "Ir(100)", "about": "Part of a network of reactions for the thermal atomic layer deposition of Ir on itself. The slab was cut from the crystal at rev-vdW-DF2's lattice (a = 3.859 Å), and is 7.7 Å thick, with its lowest 60% of atoms held. In rev-vdW-DF2 its surface energy is 22% above that of the lowest face that was tried, (111). In rev-vdW-DF2's tests of this slab with Cl, CO and an adatom, a finer k-mesh than the energies' moved an energy of adsorption by up to 0.009 eV (0.5%), a wider cell (where the site was the same) by 0.02 eV (0.9%), and more held layers by 0.06 eV (3.3%), where the percentages are of those energies' mean size. This face is as it was cut. A real clean Ir(100) takes on a denser, nearly hexagonal top layer, which many adsorbates undo, and which wasn't calculated.", "method": "Plane-wave PAW DFT in our DFT code. rev-vdW-DF2 made the structures and vibrations, from starts that learned potentials proposed, and r²SCAN+rVV10, optB88-vdW and RPBE are single points on those structures. optB88-vdW is close kin to rev-vdW-DF2, so their agreement shows little, and RPBE has no dispersion, so it binds large fragments too weakly. A star marks what is adsorbed. Each fragment is alone in its cell on a clean face, where a film that grows is crowded and rough. Energies are electronic, with no zero-point energy unless they say so. The slab is Ir80, with its lowest 48 atoms held, in a cell of 1.19 nm² by 22.5 Å, with a dipole correction. Its k-mesh is 2×2 shifted for structures and 3×3 shifted for energies, which are extrapolated from a Gaussian smearing of 0.2 eV. Each energy had a search for lower electronic states. rev-vdW-DF2's also tested for a magnet, and the other methods have spin only where it found one. Wavenumbers are with the slab held still, so by the reduced mass the stretch of a bond to one of its atoms is too low, by up to about half where that atom is much the lighter. Reactants and products are each at their lowest found, and apart, from runs that aren't among those timed here. Free molecules and solids were relaxed in rev-vdW-DF2 too, in cells and meshes of their own, and each method has one cutoff for them and the slab. Atoms count as bonded within 1.22 times the sum of their covalent radii plus 0.1 Å, and hollows of different stacking aren't told apart.", "search": "The learned potential PET-MAD began 18 scans and 40 guesses with the bonds half made, and refined the lowest, which it also tried at 24 other places. Another learned potential climbed from 32 copies of the lowest tops. DFT tried 1 of the lowest paths, and a lower one may exist. Moves between sites and conformers are taken to be faster than the step. One calculator jumped between all these structures, which is the likely cause of any warning on its trajectory's energy.", "known_errors": ["Against 15 barriers of small molecules on Ru, Rh, Ir and NiAl, derived from measurements (three are those of functionals that match molecular beams, one of them RPBE), the mean absolute error was 0.41 eV (46% of the mean size) in rev-vdW-DF2, 0.50 (55%) in r²SCAN+rVV10, 0.35 (39%) in optB88-vdW and 0.16 (18%) in RPBE. On average rev-vdW-DF2 put the 7 from the gas 0.56 eV (77%) too low, the 5 splittings on the surface 0.29 eV (31%) too low and the 3 recombinations 0.28 eV (22%) too high. In rev-vdW-DF2, 29 differences between them of over 0.2 eV (0.87 on average) were 58% off, and 86% had the right sign. So rev-vdW-DF2 missed our pass mark (0.2 eV and 25%, with differences under 50% off and 85% right in sign). RPBE met it. Trends between faces are barely tested. No measured case had a halogen, a precursor or a large ligand, or was on Mo or a silicide.", "A random 162 steps were searched again on PET-MAD alone, about three times as hard and from another seed. In rev-vdW-DF2 its top was over 0.1 eV lower (about 14% of a typical barrier) in 24, and that much higher in 11. Only 10 of the lower ones were converged saddles that lead to the products, and those were at most 0.5 eV lower.", "As a test of the program alone, VASP made r²SCAN+rVV10 single points on the same structures for 1099 steps of smaller fragments without spin. Its barriers differed from our DFT code's by a mean 0.004 eV (0.6% of their mean size), and by at most 0.03."], "outcome": "The top is a saddle that was converged on DFT's forces, with a negative curvature along its mode. DFT relaxations from its two sides gave the structures before and after it. Those could stop at 0.05 eV/Å, so either may be a shelf and no true minimum.", "top_above_the_reactants_eV": {"rev-vdW-DF2": 1.16, "r²SCAN+rVV10": 1.16, "optB88-vdW": 1.21, "RPBE": 1.18, "range": "0.05 eV, 4% of their mean size (0.05 eV without RPBE)"}, "top_above_the_free_molecule_eV": {"rev-vdW-DF2": -3.28, "r²SCAN+rVV10": -3.65, "optB88-vdW": -3.09, "RPBE": -2.46, "range": "1.19 eV, 38% of their mean size (0.56 eV without RPBE)", "signs": "agree"}, "reaction_energy_eV": {"rev-vdW-DF2": 0.46, "r²SCAN+rVV10": 0.39, "optB88-vdW": 0.52, "RPBE": 0.5, "range": "0.13 eV, 28% of their mean size (0.13 eV without RPBE)", "signs": "agree"}, "rates": {"about": "By transition-state theory, at kT/h over the highest in free energy of the top and the two sides, with no tunnelling, diffusion or count of equivalent paths. Where two fragments meet, a constant is per site, and is to be multiplied by both coverages. The adsorbate's atoms vibrate harmonically on a rigid slab, with imaginary modes and those under 50 cm⁻¹ raised to that, which understates the entropy of what is loosely bound.", "°C": [200, 300, 400], "forward": {"rev-vdW-DF2_zero_point_change_to_the_top_eV": -0.15, "rev-vdW-DF2_prefactor_over_the_top_at_300_°C_per_s": "1.1e+13", "log10_rate_constant_per_s": {"rev-vdW-DF2": [2.2, 4.2, 5.6], "r²SCAN+rVV10": [2.1, 4.1, 5.5], "optB88-vdW": [1.7, 3.7, 5.2], "RPBE": [2.0, 4.0, 5.4], "range": [0.5, 0.5, 0.4], "range_without_RPBE": [0.5, 0.5, 0.4]}}, "backward": {"rev-vdW-DF2_zero_point_change_to_the_top_eV": -0.01, "rev-vdW-DF2_prefactor_over_the_top_at_300_°C_per_s": "7.2e+12", "log10_rate_constant_per_s": {"rev-vdW-DF2": [5.5, 6.9, 7.8], "r²SCAN+rVV10": [4.7, 6.2, 7.2], "optB88-vdW": [5.6, 6.9, 7.8], "RPBE": [5.6, 6.9, 7.8], "range": [0.9, 0.7, 0.6], "range_without_RPBE": [0.9, 0.7, 0.6]}}, "from_the_gas": {"about": "Of an ideal gas that is trapped at every collision, and then either leaves or takes this step, on 15 sites a nm².", "collisions_per_site_and_s_at_10_Pa": [12000.0, 11000.0, 10000.0], "log10_chance_per_collision": {"rev-vdW-DF2": [0.0, 0.0, 0.0], "r²SCAN+rVV10": [0.0, 0.0, 0.0], "optB88-vdW": [0.0, 0.0, 0.0], "RPBE": [0.0, 0.0, 0.0], "range": [0.0, 0.0, 0.0], "range_without_RPBE": [0.0, 0.0, 0.0]}}}, "in_rev-vdW-DF2": {"apart": {"CHCF*": "C to 2 Ir (×2)", "CCF*": "C to 2 Ir (×2)", "H*": "H to 2 Ir"}, "along_the_path": {"before": {"eV_against_the_top_on_the_structures_mesh": -1.11, "parting_C1–H2_Å": 1.1, "bonded": "C to 2 Ir (×2)"}, "top": {"eV_against_the_top_on_the_structures_mesh": 0.0, "parting_C1–H2_Å": 1.51, "bonded": "C to 2 Ir (×2); H to 1 Ir"}, "after": {"eV_against_the_top_on_the_structures_mesh": -0.67, "parting_C1–H2_Å": 2.96, "bonded": "C to 2 Ir (×2); H to 2 Ir"}}, "at_the_top": {"bonds_to_the_slab_Å": {"C1–Ir(s)": [1.96, 2.04], "H2–Ir(s)": [1.69], "C3–Ir(s)": [2.07, 2.08]}, "own_bonds_Å": {"C1–C3": 1.45, "C3–F4": 1.35}, "bader_charge_e": -0.45, "bader_charges_e": {"C1": -0.27, "H2": 0.03, "C3": 0.4, "F4": -0.62}, "work_function_eV": {"clean": 5.81, "with_it": 5.79}, "d_band_centre_of_the_bonded_atoms_when_clean_eV": -2.02, "largest_move_of_a_slab_atom_Å": 0.2, "wavenumbers_cm-1": "868i 151 166 268 375 406 455 540 732 962 1205 1805", "structure_Å": "C1 0.00 0.00 1.26; H2 -1.19 -0.74 1.82; C3 -0.01 1.42 1.54; F4 -0.04 1.89 2.80; Ir(s) -1.48 -0.89 0.17; Ir(s) 1.35 -0.83 0.11; Ir(s) -1.39 1.94 0.07; Ir(s) 1.34 1.96 0.07"}}, "notes": ["No barrier was sought between the gas and its adsorbed state."], "run_times": ["a search for a fragment's poses with the learned potential PET-MAD (84 atoms): 410 s on 16 vCPUs (AMD EPYC).", "a search for a step's saddles with the learned potential PET-MAD (84 atoms): 1,181 s on 16 vCPUs (AMD EPYC).", "rev-vdW-DF2 search for a saddle and its ends in our DFT code, with the learned potential PET-MAD choosing the steps (84 atoms): 378 s on 16 vCPUs (AMD EPYC).", "rev-vdW-DF2 relaxation of a slab in our DFT code (80 atoms): 58 s on 16 vCPUs (Intel Xeon).", "rev-vdW-DF2 single point on a slab in our DFT code, with a search for lower electronic states, 3 runs (80 to 84 atoms): 42 to 450 s each on 16 vCPUs (AMD EPYC, Intel Xeon).", "r²SCAN+rVV10 single point on a slab in our DFT code, with a search for lower electronic states, 2 runs (80 to 84 atoms): 184 to 488 s each on 16 vCPUs (AMD EPYC, Intel Xeon).", "optB88-vdW single point on a slab in our DFT code, with a search for lower electronic states, 2 runs (80 to 84 atoms): 67 to 99 s each on 16 vCPUs (AMD EPYC, Intel Xeon).", "RPBE single point on a slab in our DFT code, with a search for lower electronic states, 2 runs (80 to 84 atoms): 84 to 162 s each on 16 vCPUs (Intel Xeon).", "searches for saddles and their ends with a learned potential, and not DFT (84 atoms): 14 s on one shared H100.", "rev-vdW-DF2 force constants of an adsorbate by finite differences in our DFT code (84 atoms): 500 s on 16 vCPUs (Intel Xeon)."]}